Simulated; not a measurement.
{"stack_from_the_bottom_up": "MoSi2(110) | about 7.5 F atoms per nm² | MoSi2(110)", "subject": "The electrical resistance and the adhesion of a join that holds foreign atoms, such as an etch, a precursor or the air leaves, as at the floor of a via in a chip's wiring.", "series": ["Conductors on both sides of about 7.5 F atoms per nm² (what changes is the conductor)", "F between two crystals of MoSi2(110) (what changes is its amount)", "About 7.5 foreign atoms per nm² between two crystals of MoSi2(110) (what changes is their element)"], "method": {"structure": "Plane-wave PAW r²SCAN in our DFT code, at 0 K, with a smooth cutoff centred on 570 eV and no spin–orbit coupling. The slab has 119 atoms and 71 Å², with vacuum beyond it and a dipole correction. Its crystals share one plane lattice, at which each bulk was relaxed along the normal. Each lead's outer planes keep that bulk's spacing, and the upper ones move as one block. The rest was relaxed with 12 k-points in the plane and 0.2 eV of Gaussian smearing, without spin.", "search": "The learned potentials PET-MAD-XS and PET-MAD proposed forms, in 3,060 relaxations and short anneals. Those varied each crystal's translation and twin, the foreign atoms' places, those of a compound's unlike atoms, and the number of each lead's atoms at its face (by whole formula units), which come from or go to its bulk. The first, independent searches ended 0.26, 0.47, 0.50 and 0.54 J/m² over PET-MAD's lowest, and others went on from their forms, so a lower one may well exist. r²SCAN relaxed 14 forms, and the lowest that kept both leads' crystals whole is given. The faces, their orientation and the repeat were chosen, and the foreign atoms were kept at the join and from forming a gas's molecules, so their loss wasn't tried.", "resistance": "Landauer transmission at zero bias between two semi-infinite perfect crystals, from plane-wave PAW DFT in our DFT code, in r²SCAN, PBEsol and LAK (the meta-GGA of Lebeda, Aschebrock and Kümmel), all on one structure. The junction's potential comes from a slab of 239 atoms, with about 15 Å or more of each crystal, k-points that span 38 Å or more, a Gaussian smearing of 0.1 eV and no search for lower electronic states. Each crystal's potential comes from a bulk run of its own. The plane waves fade out smoothly around 570 eV in r²SCAN, 510 eV in PBEsol and 570 eV in LAK. The conductance per area, G, is averaged over the electrons' energies at 300 K, with the atoms at rest, and is summed over 74 inequivalent k-points in r²SCAN, on a fixed mesh of 12×12. With G₁ and G₂ the perfect crystals' ballistic conductances, the specific resistance is 1/G − (1/G₁ + 1/G₂)/2, a formula that takes the arriving electrons' directions to be randomised. 1 fΩ m² is 10⁻¹⁵ Ω m².", "adhesion": "The work of separation is the least that was found for a cut at the join, with the foreign atoms free to take any place on either face, so a fast crack may need more. The leads' atoms only relax after each such move, though that can rebuild a face. None comes from or goes to the bulk on parting, so the faces keep any vacancies of the join. The potentials relaxed 992 partings, and r²SCAN their best 6. Those came from two independent searches, whose works differed by 0.06 J/m² (2.9%). They tried other places for the foreign atoms only in cuts that ran among them or within about a plane of the nearest, though then from any depth, and only relaxed the other cuts. Each half keeps the stack's plane lattice, and was shaken and relaxed by r²SCAN, with no other search for reconstructions. The energies are single points with 28 k-points and 0.15 eV of smearing, extrapolated to none, each with a search for lower electronic states, which tries other magnetic orders in r²SCAN only. PBEsol and RPBE use r²SCAN's structures, scaled evenly to their own mean volume of the two leads."}, "checks_and_errors": {"resistance": "This method missed its lab check. On sharp joins of 27 pairs of elemental metals, the main method differed from the resistances measured in cold, mostly sputtered multilayers by a factor of 1.8 on average, with 16 too high, and several off by over threefold. A magnet counted by a quarter of the sum of its two spins' resistances. Without the 4 pairs that mix most in those samples the mean factor was 1.6. Where two pairs' measurements differ by over 75%, it ordered them rightly 83% of the time. Through a layer of h-BN it was many orders of magnitude under the one measurement, whose transferred sheet may not have been in clean contact. We found no usable measurement for a conducting liner, a residue or a compound's join. As a second code, SIESTA with TBtrans repeated 88 of our smaller junctions in PBEsol, on the same structures and by the same formula. Of those, 53 had a liner or residue, and 81 were drawn at random. It gave no result on 2 more. It hadn't finished 2 more. Our DFT code's whole resistance differed from SIESTA's by a median 1.9%, and by at most 17%.", "adhesion": "Works of adhesion missed our lab check, on 12 similar pairs, nearly all with Cu. Clean cells at 0 K differed from the measurements, most of which were made hot, by 99% of their size on average (10 too high).", "our_tests_of_these_stacks": "In 12 stacks, longer leads with refined k-points moved the resistance by under 4%, but by 9% through graphene. In eight, denser k-points moved the work by under 1%. The structure is far less sure. Nearly tied forms have differed twofold in resistance. In ten such joins a repeat of 1.6 to 2 times the area, with nearly the same amount, changed the resistance by a median 11% and by up to 33%. It changed the work by a median 11% and by up to 43%, except that the weakest join's doubled. Those changes include any misses of the searches. In 12 drawn at random, a search of twice the effort from another seed ended over 0.01 J/m² lower twice and higher twice, by up to 0.09 J/m² (about 4% of a typical work). ", "limits": "A join with foreign atoms is in the lowest form that was found with the conductors' faces free to rearrange, and not as a process would leave it. Leads of one conductor are aligned or twinned, so their clean join has no ordinary grain boundary and little or no resistance, whereas two conductors' has its own. The repeat is too small for wide islands. Semilocal functionals can make an oxide or a halide conduct too well."}, "layers_in_r²SCAN": {"lower MoSi2": {"crystal": "C11b", "surface_cells": 4, "principal_strains_in_the_plane_percent": [0.0, 0.0], "strain_along_the_normal_percent": 0.0}, "F": {"atoms": {"F": 5}, "atoms_per_nm2": 7.1, "range_of_their_heights_A": 2.66}, "upper MoSi2": {"crystal": "C11b", "surface_cells": 4, "principal_strains_in_the_plane_percent": [0.0, 0.0], "strain_along_the_normal_percent": 0.0, "least_angle_between_its_closest_rows_and_those_of_the_crystal_below_deg": 0}, "the_conductor's_atoms_at_the_join_beyond_two_perfect_faces": -6}, "resistance": {"by_method": {"r²SCAN": {"specific_resistance_fOhm_m2": 13.3, "conductance_per_fOhm_m2": 0.04493, "perfect_crystal's_ballistic_conductance_per_fOhm_m2": 0.112, "percent_of_channels_reflected": 60.0, "change_in_the_resistance_on_every_other_k_point_percent": -5.5}, "PBEsol": {"specific_resistance_fOhm_m2": 13.0, "conductance_per_fOhm_m2": 0.04651, "perfect_crystal's_ballistic_conductance_per_fOhm_m2": 0.117, "percent_of_channels_reflected": 60.4, "change_in_the_resistance_on_every_other_k_point_percent": -3.6}, "LAK": {"specific_resistance_fOhm_m2": 13.8, "conductance_per_fOhm_m2": 0.0428, "perfect_crystal's_ballistic_conductance_per_fOhm_m2": 0.104, "percent_of_channels_reflected": 58.9, "program's_estimate_of_the_k_sum's_error_in_the_conductance_percent": 1.0}}, "range_across_methods_as_percent_of_their_mean": 5.9, "what_it_adds_to_a_via_of_10_by_10_nm_in_r²SCAN_ohm": 133}, "adhesion": {"the weakest cut": {"work_of_separation_J_m2": {"r²SCAN": 2.18, "PBEsol": 2.38, "RPBE": 1.52}, "F_atoms_on_each_half": {"lower": 3, "upper": 2}, "outer_layers_of_each_relaxed_half_ending_at_its_face": {"lower": "8 Si + 4 Mo / 5 Si + 3 Mo / 1 F / 2 F", "upper": "8 Si + 4 Mo / 7 Si + 3 Mo / 2 F"}, "work_functions_of_the_parted_faces_in_r²SCAN_eV": {"lower half": 5.55, "upper half": 4.67}}}, "the_last_work_in_two_codes_by_r²SCAN_on_the_relaxation's_k_points_J_m2": {"VASP": 2.19, "our DFT code": 2.19}, "other_low_forms": [{"r²SCAN_energy_over_the_given_form_J_m2": 0.05, "r²SCAN_specific_resistance_fOhm_m2": 17.2, "doubts": ["Some of these results are doubtful; see the notes after them."], "notes_on_the_results": {"doubts": ["In r²SCAN: a crystal has few channels. "]}}, {"r²SCAN_energy_over_the_given_form_J_m2": 0.087, "r²SCAN_specific_resistance_fOhm_m2": 14.9, "doubts": ["Some of these results are doubtful; see the notes after them."], "notes_on_the_results": {"doubts": ["In r²SCAN: a crystal has few channels. "]}}], "with_copper_for_comparison": {"Cu(111) | about 7.5 F atoms per nm² | Cu(111)": {"specific_resistance_fOhm_m2": {"r²SCAN": 1.11, "PBEsol": 1.05, "LAK": 1.14}, "work_of_separation_J_m2": {"r²SCAN": 1.47, "PBEsol": 1.47, "RPBE": 0.62}, "notes": ["On parting, 1 Cu of the leads moved by over 1 Å (up to 2.7), and the work includes whatever that rebuilding gains."]}}, "bonds_and_charges_in_r²SCAN": {"F": {"its_atoms": {"F": {"atoms": 5, "mean_bader_charge_e": -0.81}}, "their_neighbours": {"F-F": {"shortest_A": 2.4}, "F-Si": {"shortest_A": 1.61, "within_2.02_A": {"for_each_atom": 0.6, "mean_A": 1.62}}, "F-Mo": {"shortest_A": 2.08, "within_2.42_A": {"for_each_atom": 0.8, "mean_A": 2.11}}}, "the_leads'_atoms_within_its_range_of_heights": {"Si": {"atoms": 12, "mean_bader_charge_e": 0.14}, "Mo": {"atoms": 6, "mean_bader_charge_e": 0.23}}, "the_leads'_atoms_that_it_touches_beyond_that_range": {"Mo": {"atoms": 2, "mean_bader_charge_e": 0.49}}}, "the leads' deeper relaxed planes": {"lower MoSi2": {"Si": {"atoms": 16, "mean_bader_charge_e": -0.06}, "Mo": {"atoms": 7, "mean_bader_charge_e": 0.15}}, "upper MoSi2": {"Mo": {"atoms": 7, "mean_bader_charge_e": 0.15}, "Si": {"atoms": 16, "mean_bader_charge_e": -0.07}}}, "net_bader_charge_e_per_nm2": {"F": -5.7}}, "notes": ["From the bottom up, the repeat's layers of atoms around the F are 8 Si + 4 Mo / 6 Si + 3 F + 3 Mo / 6 Si + 3 Mo + 2 F / 8 Si + 4 Mo, with 2.3, 2.2 and 2.2 Å between their mean heights. The plane there that the fewest bonds between the leads' atoms cross has 67% as many as in the lower crystal, counting a bond as fading from 2.68 to 3.0 Å.", "On parting, 1 Si of the leads moved by over 1 Å (up to 2.8), and the work includes whatever that rebuilding gains.", "In r²SCAN, PBEsol and LAK: a crystal has few channels. "], "structure": {"about": "The relaxed slab. Its first 24 atoms and its next 24 are perfect crystal, which the lower and the upper lead continue.", "cell_A": [[9.0348, 0.0, 0.0], [4.4962, 7.8366, 0.0], [0.0, 0.0, 37.0]], "atoms_A": [["Si", 2.268, 1.314, 8.764], ["Si", 9.034, 5.232, 8.764], ["Si", 6.786, 1.314, 8.764], ["Si", 4.517, 5.232, 8.764], ["Si", 9.014, 2.604, 8.764], ["Si", 6.745, 6.523, 8.764], ["Si", 4.497, 2.604, 8.764], ["Si", 11.262, 6.523, 8.764], ["Mo", 0.0, 0.0, 8.764], ["Mo", 6.765, 3.918, 8.764], ["Mo", 4.517, 0.0, 8.764], ["Mo", 2.248, 3.918, 8.764], ["Si", 10.169, 3.273, 6.5], ["Si", 7.899, 7.191, 6.5], ["Si", 5.651, 3.273, 6.5], ["Si", 12.417, 7.191, 6.5], ["Si", 7.88, 4.564, 6.5], ["Si", 1.114, 0.645, 6.5], ["Si", 3.362, 4.564, 6.5], ["Si", 5.632, 0.645, 6.5], ["Mo", 7.9, 1.959, 6.5], ["Mo", 5.631, 5.877, 6.5], ["Mo", 3.383, 1.959, 6.5], ["Mo", 10.148, 5.877, 6.5], ["Mo", 5.581, 5.882, 24.596], ["Mo", 7.85, 1.963, 24.596], ["Mo", 10.098, 5.882, 24.596], ["Mo", 3.333, 1.963, 24.596], ["Si", 1.064, 0.649, 24.596], ["Si", 7.83, 4.568, 24.596], ["Si", 5.582, 0.649, 24.596], ["Si", 3.312, 4.568, 24.596], ["Si", 7.849, 7.195, 24.596], ["Si", 10.118, 3.277, 24.596], ["Si", 12.367, 7.195, 24.596], ["Si", 5.601, 3.277, 24.596], ["Mo", 6.715, 3.922, 26.86], ["Mo", 8.985, 0.004, 26.86], ["Mo", 11.233, 3.922, 26.86], ["Mo", 4.467, 0.004, 26.86], ["Si", 6.695, 6.527, 26.86], ["Si", 8.964, 2.609, 26.86], ["Si", 11.212, 6.527, 26.86], ["Si", 4.447, 2.609, 26.86], ["Si", 8.984, 5.236, 26.86], ["Si", 2.218, 1.318, 26.86], ["Si", 4.466, 5.236, 26.86], ["Si", 6.736, 1.318, 26.86], ["Si", 1.112, 0.824, 15.545], ["Si", 7.857, 7.335, 15.582], ["Si", 7.765, 4.41, 15.596], ["Si", 12.608, 7.213, 15.601], ["Si", 5.47, 3.376, 15.534], ["Si", 5.522, 0.759, 15.589], ["Mo", 7.788, 1.894, 15.584], ["Mo", 5.764, 5.942, 15.564], ["Mo", 3.348, 2.006, 15.504], ["Si", 9.078, 5.248, 13.191], ["Si", 2.214, 1.297, 13.283], ["Si", 4.481, 5.226, 13.43], ["Si", 6.773, 1.282, 13.333], ["Si", 6.78, 6.521, 13.311], ["Si", 9.032, 2.626, 13.421], ["Si", 11.228, 6.492, 13.191], ["Si", 4.535, 2.644, 13.283], ["Mo", 6.809, 3.944, 13.299], ["Mo", 13.489, 7.811, 13.3], ["Mo", 2.258, 3.893, 13.215], ["Mo", 4.502, 0.026, 13.279], ["Si", 7.89, 7.188, 11.024], ["Si", 10.156, 3.262, 11.047], ["Si", 12.417, 7.187, 11.03], ["Si", 5.656, 3.279, 11.045], ["Si", 1.106, 0.645, 11.043], ["Si", 7.884, 4.561, 11.029], ["Si", 5.641, 0.653, 11.027], ["Si", 3.377, 4.568, 11.048], ["Mo", 5.63, 5.877, 11.022], ["Mo", 7.9, 1.959, 11.023], ["Mo", 10.144, 5.885, 10.972], ["Mo", 3.385, 1.955, 11.034], ["Mo", 6.631, 3.87, 17.809], ["Mo", 0.075, 0.058, 17.811], ["Mo", 4.468, 0.032, 17.86], ["Si", 8.986, 2.649, 17.852], ["Si", 4.582, 5.375, 17.769], ["Si", 4.523, 2.504, 17.81], ["Si", 6.84, 6.51, 17.854], ["Si", 2.21, 1.462, 17.811], ["Si", 6.783, 1.19, 17.848], ["Mo", 7.864, 1.969, 20.082], ["Mo", 5.544, 5.862, 20.072], ["Mo", 3.363, 1.942, 20.108], ["Mo", 10.081, 5.911, 20.129], ["Si", 7.857, 4.572, 19.98], ["Si", 1.078, 0.675, 20.081], ["Si", 3.285, 4.56, 20.19], ["Si", 5.632, 0.673, 20.091], ["Si", 10.175, 3.319, 19.889], ["Si", 7.815, 7.178, 20.087], ["Si", 5.579, 3.281, 20.067], ["Si", 12.343, 7.166, 19.956], ["Mo", 8.987, 0.003, 22.345], ["Mo", 6.716, 3.927, 22.349], ["Mo", 4.47, 0.004, 22.341], ["Mo", 11.233, 3.919, 22.376], ["Si", 8.98, 2.622, 22.29], ["Si", 6.698, 6.524, 22.323], ["Si", 4.457, 2.614, 22.343], ["Si", 11.221, 6.533, 22.309], ["Si", 2.209, 1.321, 22.331], ["Si", 8.977, 5.221, 22.309], ["Si", 6.746, 1.317, 22.324], ["Si", 4.461, 5.24, 22.34], ["F", 3.111, 4.706, 17.597], ["F", 9.227, 5.058, 15.8], ["F", 2.303, 3.798, 15.342], ["F", 10.021, 6.076, 18.004], ["F", 11.285, 6.301, 15.75]]}, "run_times": ["r²SCAN relaxation of a bulk crystal, in our DFT code (3 atoms): 21 s on 8 vCPUs (AMD EPYC).", "r²SCAN relaxation of the bulk crystals on their common plane lattice, in our DFT code (3 atoms): 36 s on 8 vCPUs (AMD EPYC).", "search for the stack's forms with the learned potentials PET-MAD-XS and PET-MAD, 10 runs (119 to 131 atoms): 813 to 4,336 s each on 16 vCPUs (AMD EPYC, Intel Xeon).", "r²SCAN relaxation of the stack, in our DFT code, 14 runs (119 to 134 atoms): 19 to 36 s each on one H200.", "r²SCAN single point of a strained bulk crystal, in our DFT code (3 atoms): 44 s on 8 vCPUs (AMD EPYC).", "r²SCAN single point, in our DFT code, 5 runs (59 to 119 atoms): 34 to 54 s each on one H200.", "search for the weakest cut with the learned potentials PET-MAD-XS and PET-MAD, 2 runs (119 atoms): 322 to 690 s each on 16 vCPUs (AMD EPYC).", "r²SCAN relaxation of one of the parted halves, in our DFT code (59 atoms): 13 s on one H100.", "r²SCAN relaxation of one of the parted halves, in our DFT code, 11 runs (58 to 61 atoms): 9 to 14 s each on one H200.", "PBEsol relaxation of a bulk crystal, in our DFT code (3 atoms): 15 s on 16 vCPUs (AMD EPYC).", "PBEsol single point, in our DFT code, 3 runs (59 to 119 atoms): 15 to 31 s each on one H200.", "RPBE relaxation of a bulk crystal, in our DFT code (3 atoms): 21 s on 16 vCPUs (AMD EPYC).", "RPBE single point, in our DFT code, 3 runs (59 to 119 atoms): 18 to 26 s each on one H200.", "r²SCAN transmission in our DFT code, 5 runs (239 atoms): 99 to 545 s each on one H200.", "PBEsol transmission in our DFT code (239 atoms): 84 s on one H200.", "LAK transmission in our DFT code, 2 runs (239 atoms): 96 to 521 s each on one H200."]}